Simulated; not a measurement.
{"formula": "Ba3CaTiWO9", "space_group": "P6_3mc", "property": "phonon spectrum", "method": {"name": "harmonic phonons by finite displacements in r²SCAN", "program": "Our DFT code for the forces and phonopy 4.13 for the interpolation, with our own scripts for the force constants and sums", "known_error": "In our tests of r²SCAN, 11 of 136 crystals with a measured structure had an imaginary mode, and in 7 crystals whose lowest mode was at 20i to 73i cm⁻¹, VASP's lay within 9 cm⁻¹ of it."}, "notes": ["The force constants are from frozen waves at 4 distinct wavevectors, on a superlattice that is at least 11 Å across.", "The LO–TO splitting is from Born charges and ε∞ found by perturbation theory in our DFT code with r²SCAN.", "The optical frequencies at Γ are without the shift of the longitudinal modes.", "The zone's boundary is listed only where a wave doubles the cell.", "The dispersion's lines are in the reciprocal axes of the conventional cell, and run from Γ up to the wave that doubles the primitive cell. A point with * is interpolated, which is least sure for the lowest branches, and can make a real mode imaginary. At ζ = 0 the longitudinal modes have their shift for that direction.", "A negative frequency is an imaginary one.", "The values leave out spin–orbit coupling.", "The remaining notes are on the crystal's structure and ground state.", "In a wide-gap oxide of Ti, V, Nb, Ta, Mo or W, the gap in r²SCAN is typically 0 to 15% below the measured edge of absorption, by our tests."], "caution": "Some of these results are doubtful; see the notes after them.", "values": {"has_imaginary_modes": true, "most_imaginary_frequency_cm-1": -75, "most_imaginary_at": "Γ", "highest_frequency_cm-1": 856, "optical_frequencies_at_gamma_cm-1": [-75, -65, -65, 29, 39, 39, 48, 50, 50, 63, 69, 69, 71, 73, 77, 77, 89, 91, 91, 94, 94, 95, 95, 99, 99, 101, 102, 113, 124, 127, 127, 151, 151, 173, 173, 177, 177, 191, 195, 217, 249, 262, 262, 268, 268, 283, 284, 284, 297, 297, 306, 306, 315, 315, 342, 347, 351, 351, 352, 352, 389, 413, 416, 430, 430, 430, 430, 476, 508, 508, 508, 508, 516, 609, 661, 661, 661, 661, 670, 677, 677, 677, 677, 791, 827, 854, 854], "highest_longitudinal_frequency_at_gamma_cm-1": 856, "frequencies_at_zone_boundary_cm-1": {"A": [-58, -58, -41, -41, -41, -41, 29, 29, 29, 29, 47, 47, 72, 72, 72, 72, 77, 77, 92, 92, 93, 93, 93, 93, 98, 98, 98, 98, 99, 99, 117, 117, 141, 141, 141, 141, 175, 175, 175, 175, 193, 193, 237, 237, 267, 267, 267, 267, 287, 287, 287, 287, 312, 312, 312, 312, 341, 341, 352, 352, 352, 352, 391, 391, 417, 417, 430, 430, 430, 430, 508, 508, 508, 508, 514, 514, 661, 661, 661, 661, 671, 671, 677, 677, 677, 677, 825, 825, 855, 855], "M": [-2, 38, 50, 58, 58, 62, 65, 66, 69, 71, 73, 75, 76, 76, 77, 77, 86, 86, 96, 97, 99, 101, 107, 114, 115, 115, 120, 126, 131, 142, 148, 155, 159, 163, 167, 181, 189, 190, 191, 202, 225, 228, 234, 243, 254, 262, 264, 266, 271, 276, 282, 285, 301, 306, 306, 321, 327, 340, 347, 354, 365, 369, 394, 396, 415, 422, 423, 430, 441, 443, 457, 468, 504, 505, 545, 553, 574, 578, 663, 663, 677, 677, 688, 704, 768, 777, 802, 808, 835, 839], "L": [30, 30, 47, 47, 56, 56, 64, 64, 70, 70, 73, 73, 76, 76, 79, 79, 92, 92, 98, 98, 98, 98, 117, 117, 120, 120, 125, 125, 134, 134, 135, 135, 165, 165, 183, 183, 185, 185, 194, 194, 230, 230, 230, 230, 261, 261, 270, 270, 274, 274, 284, 284, 302, 302, 310, 310, 330, 330, 358, 358, 363, 363, 395, 395, 422, 422, 422, 422, 443, 443, 463, 463, 504, 504, 549, 549, 576, 576, 663, 663, 677, 677, 695, 695, 774, 774, 805, 805, 836, 836]}, "dispersion_cm-1": {"(ζ, 0, 0)": {"ζ = 0": [-75, -65, -64, 0, 0, 0, 29, 39, 39, 48, 50, 50, 63, 69, 69, 71, 73, 77, 79, 89, 91, 91, 94, 94, 95, 99, 99, 101, 102, 113, 124, 127, 127, 149, 151, 156, 173, 174, 177, 177, 191, 195, 217, 249, 262, 262, 268, 283, 283, 284, 297, 297, 306, 306, 314, 315, 325, 342, 347, 351, 351, 352, 389, 393, 413, 416, 430, 430, 430, 430, 476, 508, 508, 508, 516, 520, 609, 661, 661, 661, 666, 670, 677, 677, 677, 789, 791, 827, 853, 854], "ζ = 1/4*": [-43, 23, 39, 43, 43, 53, 57, 59, 59, 66, 67, 67, 73, 74, 76, 80, 81, 87, 89, 92, 93, 96, 97, 97, 102, 102, 105, 119, 121, 133, 135, 142, 144, 146, 152, 164, 172, 175, 182, 186, 211, 215, 232, 242, 259, 266, 269, 277, 278, 285, 288, 292, 300, 306, 311, 316, 329, 338, 345, 346, 360, 364, 386, 401, 408, 416, 426, 427, 441, 444, 463, 487, 506, 507, 528, 536, 592, 601, 662, 662, 677, 677, 678, 686, 744, 780, 802, 815, 843, 847], "ζ = 1/2": [-2, 38, 50, 58, 58, 62, 65, 66, 69, 71, 73, 75, 76, 76, 77, 77, 86, 86, 96, 97, 99, 101, 107, 114, 115, 115, 120, 126, 131, 142, 148, 155, 159, 163, 167, 181, 189, 190, 191, 202, 225, 228, 234, 243, 254, 262, 264, 266, 271, 276, 282, 285, 301, 306, 306, 321, 327, 340, 347, 354, 365, 369, 394, 396, 415, 422, 423, 430, 441, 443, 457, 468, 504, 505, 545, 553, 574, 578, 663, 663, 677, 677, 688, 704, 768, 777, 802, 808, 835, 839]}, "(ζ, ζ, 0)": {"ζ = 0": [-75, -65, -64, 0, 0, 0, 29, 39, 39, 48, 50, 50, 63, 69, 69, 71, 73, 77, 79, 89, 91, 91, 94, 94, 95, 99, 99, 101, 102, 113, 124, 127, 127, 149, 151, 156, 173, 174, 177, 177, 191, 195, 217, 249, 262, 262, 268, 283, 283, 284, 297, 297, 306, 306, 314, 315, 325, 342, 347, 351, 351, 352, 389, 393, 413, 416, 430, 430, 430, 430, 476, 508, 508, 508, 516, 520, 609, 661, 661, 661, 666, 670, 677, 677, 677, 789, 791, 827, 853, 854], "ζ = 1/3*": [43, 43, 48, 58, 58, 62, 62, 68, 75, 81, 81, 82, 84, 86, 86, 90, 93, 93, 97, 101, 101, 110, 110, 113, 116, 116, 123, 128, 128, 134, 159, 161, 161, 163, 174, 174, 174, 187, 187, 208, 225, 225, 243, 243, 254, 273, 273, 273, 278, 278, 284, 284, 296, 300, 319, 319, 319, 340, 358, 359, 359, 364, 387, 387, 408, 408, 438, 438, 447, 450, 452, 452, 503, 506, 557, 557, 564, 564, 673, 673, 677, 677, 685, 703, 779, 779, 790, 810, 832, 832], "ζ = 1/2": [-2, 38, 50, 58, 58, 62, 65, 66, 69, 71, 73, 75, 76, 76, 77, 77, 86, 86, 96, 97, 99, 101, 107, 114, 115, 115, 120, 126, 131, 142, 148, 155, 159, 163, 167, 181, 189, 190, 191, 202, 225, 228, 234, 243, 254, 262, 264, 266, 271, 276, 282, 285, 301, 306, 306, 321, 327, 340, 347, 354, 365, 369, 394, 396, 415, 422, 423, 430, 441, 443, 457, 468, 504, 505, 545, 553, 574, 578, 663, 663, 677, 677, 688, 704, 768, 777, 802, 808, 835, 839]}, "(0, 0, ζ)": {"ζ = 0": [-75, -65, -65, 0, 0, 0, 29, 39, 39, 48, 50, 50, 69, 69, 71, 73, 77, 77, 88, 89, 91, 91, 94, 94, 95, 95, 99, 99, 101, 113, 113, 124, 127, 127, 151, 151, 173, 173, 177, 177, 191, 195, 217, 254, 262, 262, 268, 268, 284, 284, 297, 297, 306, 306, 315, 315, 335, 347, 351, 351, 352, 352, 389, 392, 416, 418, 430, 430, 430, 430, 508, 508, 508, 508, 512, 516, 661, 661, 661, 661, 670, 671, 677, 677, 677, 677, 823, 827, 853, 856], "ζ = 1/4*": [-71, -60, -60, -31, 16, 16, 26, 26, 29, 42, 42, 49, 69, 69, 73, 75, 75, 84, 87, 89, 92, 92, 93, 93, 96, 96, 97, 99, 99, 109, 114, 121, 132, 132, 149, 149, 173, 173, 176, 176, 192, 194, 224, 250, 263, 263, 268, 268, 284, 284, 293, 293, 309, 309, 315, 315, 337, 345, 351, 351, 352, 352, 390, 392, 416, 418, 430, 430, 430, 430, 508, 508, 508, 508, 513, 515, 661, 661, 661, 661, 670, 671, 677, 677, 677, 677, 824, 826, 854, 856], "ζ = 1/2": [-58, -58, -41, -41, -41, -41, 29, 29, 29, 29, 47, 47, 72, 72, 72, 72, 77, 77, 92, 92, 93, 93, 93, 93, 98, 98, 98, 98, 99, 99, 117, 117, 141, 141, 141, 141, 175, 175, 175, 175, 193, 193, 237, 237, 267, 267, 267, 267, 287, 287, 287, 287, 312, 312, 312, 312, 341, 341, 352, 352, 352, 352, 391, 391, 417, 417, 430, 430, 430, 430, 508, 508, 508, 508, 514, 514, 661, 661, 661, 661, 671, 671, 677, 677, 677, 677, 825, 825, 855, 855]}}, "density_of_states": {"bin_width_cm-1": 50, "percent_of_modes": [4, 20, 11, 8, 4, 10, 7, 6, 7, 2, 4, 2, 0, 7, 0, 2, 4, 0], "percent_imaginary": 0.9}, "mean_frequency_cm-1": null, "zero_point_energy_meV_per_atom": null, "vibrational_entropy_J_per_K_mol_atoms": null, "isochoric_heat_capacity_J_per_K_mol_atoms": null}, "structure": {"cell": {"a": 5.927, "c": 14.751}, "sites": [["Ba", "2a", 0, 0, 0], ["Ba", "2b", "1/3", "2/3", 0.1365], ["Ba", "2b", "1/3", "2/3", 0.8444], ["Ca", "2a", 0, 0, 0.2436], ["Ti", "2b", "1/3", "2/3", 0.5977], ["W", "2b", "1/3", "2/3", 0.4038], ["O", "6c", 0.1749, 0.8251, 0.6527], ["O", "6c", 0.1781, 0.8219, 0.3379], ["O", "6c", 0.4817, 0.5183, 0.4902]], "relaxed_in": "r²SCAN", "starting_structure": "a calculated one from the Materials Project"}, "ground_state": {"method": "r²SCAN", "program": "our DFT code", "energy_above_hull_meV_per_atom": 20, "magnetic_order": "none"}, "notes_on_the_results": {"notes": ["There are imaginary modes at 3 of the 4 wavevectors that were calculated. The lowest calculated mode is 75i cm⁻¹ at Γ. It has 100% of its kinetic energy on O, and moves the atoms mostly perpendicular to c. O moves furthest. So the crystal would distort at 0 K, unless zero-point motion prevents it. Heat can make such a structure stable, which harmonic phonons can't show.", "The sums over the modes don't count as values, since they need every mode to be real. With every imaginary mode, which is 0.9% of all, taken as a real one of the same size, the sums over the zone give a mean frequency of 300 cm⁻¹, a zero-point energy of 55.8 meV per atom, and at 298 K an entropy of 26.8 and a heat capacity of 20.2 J/(K·mol of atoms). The lowest gap in the spectrum runs from 370 to 386 cm⁻¹."]}, "run_times": {"this_property": ["Our DFT code, r²SCAN single point (30 atoms, 72 k-points): 42 s on 4 vCPUs (AMD EPYC).", "Our DFT code, r²SCAN single point, 90 runs: from 23 s (30 atoms, 72 k-points) to 81 s (60 atoms, 36 k-points) on 16 vCPUs (AMD EPYC), summing to 69 min.", "Our DFT code, r²SCAN DFPT permittivity and Born charges with their ground state (30 atoms, 32 k-points, further k-points of its own for the field's response): 29 s on 16 vCPUs (AMD EPYC).", "phonopy, phonon spectrum and thermal properties from given force constants (30 atoms): 6 s on 4 vCPUs (AMD EPYC).", "phonopy, phonon density of states from given force constants (30 atoms): 3 s on 4 vCPUs (AMD EPYC).", "phonopy, phonon dispersion from given force constants (30 atoms): 2 s on 4 vCPUs (AMD EPYC).", "Together these used 19 vCPU-hours."]}}